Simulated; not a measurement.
{"formula": "LaMg2NbN4", "space_group": "Pmn2_1", "property": "point defect", "of": {"defect": "Nb on Mg's site"}, "method": {"name": "HSE06 supercell at one k-point, with the atoms held where r²SCAN left them after a search in PBEsol, and corrected for its size", "program": "VASP 6.6.1, with our DFT code for the band gap and the permittivities, and pydefect 0.10.1 for the correction"}, "notes": ["Charges from +3 to −3 were calculated, in a supercell of 64 atoms whose images lie 10.9 Å apart. There, at one mean-value k-point, away from Γ, VASP relaxed 34 defect structures with PBEsol, and then, with r²SCAN, the best at each charge that the defect held. A relaxation stops, often at its first step in the second functional, once it is predicted to gain under 4 meV more in the first or 8 meV in the second, and that gain is counted. One that runs out of steps may have up to 50 meV left. The size correction (after Kumagai and Oba) uses a static permittivity of 11.6 to 15.5 by axis.", "Where Nb has a partly filled d or f shell, its levels are less sure, since its structures and spins come from semilocal functionals, and a hybrid too can misplace such a shell. Much of the conduction-band bottom lies on La, whose 4f levels r²SCAN misplaces, so the defect's levels are less sure than usual.", "Each charge's spin was chosen at a k-point that splits degenerate levels, and in PBEsol unless another came close there, so a higher one may be the true one. Only the nearest neighbours are listed, so longer bonds may be left out.", "The remaining notes are on the crystal's structure and ground state.", "The gap in r²SCAN is typically 20 to 30% too narrow, by our tests."], "caution": "Some of these results are doubtful; see the notes after them.", "structure": {"cell": {"a": 7.4, "b": 5.938, "c": 5.465}, "sites": [["La", "2a", 0, 0.1776, 0], ["Mg", "4b", 0.2493, 0.3316, 0.4846], ["Nb", "2a", 0, 0.8056, 0.4797], ["N", "2a", 0, 0.1352, 0.5322], ["N", "2a", 0, 0.786, 0.1245], ["N", "4b", 0.2162, 0.6608, 0.6055]], "relaxed_in": "r²SCAN", "starting_structure": "a calculated one from the Alexandria database"}, "values": {"host_band_gap_eV": 3.5, "stable_charges": [3, 2, 1, 0, -1], "transition_levels": [{"charges": "+3/+2", "above_valence_band_eV": 2.22, "below_conduction_band_eV": 1.28}, {"charges": "+2/+1", "above_valence_band_eV": 2.39, "below_conduction_band_eV": 1.11}, {"charges": "+1/0", "above_valence_band_eV": 2.94, "below_conduction_band_eV": 0.56}, {"charges": "0/-1", "above_valence_band_eV": 3.27, "below_conduction_band_eV": 0.23}]}, "ground_state": {"method": "r²SCAN", "program": "our DFT code", "energy_above_hull_meV_per_atom": 10, "magnetic_order": "none"}, "notes_on_the_results": {"notes": ["VASP then ran HSE06 on seven of the defect's structures and on the perfect cell, with the atoms held. Those are the states that were stable in r²SCAN or might become so, with any other spin that lay lowest in PBEsol but that neither of the two could hold, and the hybrid hasn't tested any other charge. The valence-band top is the perfect cell's highest level, moved by r²SCAN's step from its k-point to the true top, and the gap of 3.5 eV is HSE06's by our DFT code.", "As the Fermi level rises through the gap, the defect's charge goes from +3 to +2, then +1, then 0, then −1. (+3/+2) lies 2.22 eV above the valence-band top and 1.28 eV below the conduction-band bottom. (+2/+1) lies 2.39 eV above the valence-band top and 1.11 eV below the conduction-band bottom. (+1/0) lies 2.94 eV above the valence-band top and 0.56 eV below the conduction-band bottom. (0/−1) lies 3.27 eV above the valence-band top and 0.23 eV below the conduction-band bottom.", "Counting from the valence-band top, the study from r²SCAN's energies, in the same gap, has (+3/+2) at 2.27 eV; (+2/+1) at 2.42 eV; (+1/0) at 2.90 eV; (0/−1) at 3.20 eV; (−1/−2) at 3.48 eV.", "At a charge of +3, it has 4 N at 1.96 to 2.02 Å, where Mg had 4 N at 2.08 to 2.20 Å. At a charge of +2, with one unpaired electron and 58% of the atoms' spin on one Nb, it has 4 N at 1.97 to 2.07 Å, where Mg had 4 N at 2.08 to 2.20 Å. At a charge of +1, with two unpaired electrons and 72% of the atoms' spin on one Nb, it has 4 N at 2.03 to 2.14 Å, where Mg had 4 N at 2.08 to 2.20 Å, and lies 0.3 Å off the site. At a charge of 0, with three unpaired electrons and 65% of the atoms' spin on one Nb, it has 4 N at 2.09 to 2.19 Å, where Mg had 4 N at 2.08 to 2.20 Å. At a charge of −1, it has 4 N at 2.01 to 2.19 Å, where Mg had 4 N at 2.08 to 2.20 Å.", "In r²SCAN another spin lay about as low at a charge of 0, −1 and −2. The hybrid may not have been run with that spin, so such a charge may be more stable than it seems here.", "The charge +2 is stable by only 0.08 eV, which is within this method's error, so it may not be stable at all. HSE06 often makes so wide a gap too narrow, by a few tenths of an eV or, in the widest, by over 2 eV, so levels may lie further from one edge or both than is given, and one just inside the true gap may be missed."], "on_the_method": {"known_error": "This sort of defect wasn't checked systematically, but donors' levels deeper than 0.1 eV were 0.3 eV from measured ones on average, and anion vacancies' 0.5 eV."}}, "run_times": {"this_property": ["Our DFT code, r²SCAN single point (16 atoms, 36 k-points): 10 s on 4 vCPUs (AMD EPYC).", "Our DFT code, HSE06 single point with band energies (16 atoms, 54 k-points, bands at 2 k-points): 1.7 min on 16 vCPUs (Intel Xeon).", "Our DFT code, r²SCAN single point with band energies (16 atoms, 72 k-points, bands at 4 k-points): 28 s on 4 vCPUs (Intel Xeon).", "Our DFT code, r²SCAN DFPT Γ-point phonons, permittivity and Born charges with their ground state (16 atoms, 36 k-points, further k-points of its own for the field's response): 41 s on 16 vCPUs (Intel Xeon).", "pydefect, finite-size charge corrections, 46 runs: 2 to 5 s each on 4 vCPUs, summing to 2.0 min.", "Its runs, timed or not, include those on the perfect crystal, and the semilocal search for the defect's structures."]}}